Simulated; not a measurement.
{"formula": "Mg2Ni6N", "space_group": "Fm-3m", "property": "plasma frequency and Fermi velocity", "method": {"name": "r²SCAN", "program": "The DFT code and BoltzTraP2 26.3.1", "known_error": "In our tests on 28 metals, its plasma frequencies missed the measured ones by 13% in the median and were mostly too high, most of all in the magnets Fe and FeSn, at 1.7 and 2.6 times the measured."}, "notes": ["BoltzTraP2 interpolated the bands from 84 irreducible k-points. The sums over the Fermi surface are at 300 K, without spin–orbit coupling. The plasma frequency is Drude's, unscreened. All electrons are taken to have one mean free path λ, which isn't calculated. Correlations that make electrons heavier are left out.", "These are the figures of the magnetic order that is given, and can change much with that order."], "caution": "The crystal's structure or ground state is in some doubt; see the notes after the results.", "structure": {"cell": {"a": 7.35}, "sites": [["Mg", "8c", 0.25, 0.25, 0.25], ["Ni", "24e", 0.2552, 0, 0], ["N", "4a", 0, 0, 0]], "relaxed_in": "r²SCAN", "starting_structure": "a calculated one from the Alexandria database"}, "values": {"plasma_frequency_eV": 2.5, "rms_fermi_velocity_1e5_m_per_s": 2.07, "resistivity_times_mean_free_path_1e-16_ohm_m2": 24.3, "spin_polarisation_of_current_percent": 44}, "ground_state": {"method": "r²SCAN", "program": "dft", "energy_above_hull_meV_per_atom": 113, "magnetic_order": "ferromagnetic", "kind_of_order_is_decided_in_this_method": false}, "notes_on_the_results": {"notes": ["The mean plasma frequency is 2.12 eV for the majority spin and 1.33 eV for the minority spin, which add in squares. In these sums the two spins have 0.51 and 0.11 states per eV and atom, with root-mean-square velocities of 1.93 and 2.65 × 10⁵ m/s. With one relaxation time, the current's spin polarisation is 44%, in favour of the majority spin.", "The remaining notes are on the crystal's structure and ground state.", "The magnetic order is undecided, since the lowest states are too close to rank with confidence. DFT often gives a metal weak moments that the real one lacks, so this one's may not be real."]}, "run_times": {"this_property": ["r²SCAN single point with band energies (9 atoms, 1,024 k-points, bands at 35 k-points, spin-polarised): 17 s on 4 vCPUs (AMD EPYC).", "r²SCAN single point with band energies, 2 runs (9 atoms, 1,024 k-points, spin-polarised): 10 s (bands at 84 k-points) and 20 s (bands at 320 k-points) on 16 vCPUs (AMD EPYC).", "BoltzTraP2, band interpolation and Boltzmann transport, 2 runs (9 atoms, 13 bands): 7 s (35 irreducible k-points) and 7 s (84 irreducible k-points) on 4 vCPUs (Intel Xeon).", "Together these used 10 vCPU-minutes."]}}